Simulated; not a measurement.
{"formula": "KMn(CO3)F", "space_group": "P-6c2", "property": "effective masses", "method": {"name": "r²SCAN+U without spin–orbit coupling or phonons, as the bare bands' conductivity masses, averaged over each edge's carriers at 300 K", "program": "The DFT code and BoltzTraP2 26.3.1"}, "notes": ["A carrier's mass is the harmonic mean over directions.", "The distance to the next band is the least at one k-point, among the states within 0.1 eV of the edge.", "The masses are averaged over magnetic domains.", "The moments are held in their order, which a real crystal may have lost at 300 K. Another order, even of nearly the same energy, can halve or double a heavy mass.", "These masses can depend strongly on the U, and with the same U two codes differed by a quarter in one of our tests. Real carriers in such a crystal may hop as small polarons, which are left out.", "The remaining notes are on the crystal's structure and ground state.", "In our tests on oxides of divalent Mn or Ni, the gap in r²SCAN with a U was mostly too narrow, by up to 1.8 eV.", "r²SCAN+U can choose the wrong magnetic order, or give one to a crystal that really has none."], "caution": "Some of these results are doubtful; see the notes after them.", "values": {"electron_mass_mₑ": 0.59, "electron_masses_by_direction_mₑ": {"in the ab plane": 0.6, "along c": 0.58}, "electron_density_of_states_mass_mₑ": 0.59, "effective_density_of_conduction_states_at_300_K_per_cm3": 1.1e+19, "distance_to_the_next_conduction_band_of_its_spin_eV": 0.85, "hole_mass_mₑ": 7.8, "hole_masses_by_direction_mₑ": {"in the ab plane": 26, "along c": 3.3}, "hole_density_of_states_mass_mₑ": 12, "effective_density_of_valence_states_at_300_K_per_cm3": 1e+21, "distance_to_the_next_valence_band_of_its_spin_eV": 0.0}, "structure": {"cell": {"a": 5.118, "c": 8.456}, "sites": [["K", "2a", 0, 0, 0], ["Mn", "2d", "1/3", "2/3", 0.25], ["C", "2f", "2/3", "1/3", 0.25], ["O", "6k", 0.3949, 0.1094, 0.25], ["F", "2c", "1/3", "2/3", 0]], "relaxed_in": "r²SCAN+U (U = 1.7 eV on Mn)", "starting_structure": "a calculated one from the Open Quantum Materials Database"}, "ground_state": {"method": "r²SCAN+U", "program": "dft", "energy_above_hull_meV_per_atom": 0, "magnetic_order": "antiferromagnetic"}, "notes_on_the_results": {"notes": ["Two bands of one spin meet at the valence top.", "The magnetic cell is twice as large as the crystal's primitive cell. That folds the bands, so the next band can be the same one, brought from another wavevector."], "on_the_method": {"known_error": "We have no test on magnets or on bands as narrow as its holes', whose masses depend strongly on the functional and the U, and whose real carriers often hop as small polarons."}}, "run_times": {"this_property": ["r²SCAN+U single point with band energies, 5 runs (28 atoms, 160 k-points, spin-polarised): from 48 s (bands at 36 k-points) to 1.9 min (bands at 320 k-points) on 16 vCPUs (AMD EPYC), summing to 7.5 min.", "BoltzTraP2, band interpolation and Boltzmann transport (28 atoms, 10 bands, 300 irreducible k-points): 5 s on 4 vCPUs (AMD EPYC).", "Together these used 2.0 vCPU-hours."]}}